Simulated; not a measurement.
{"defect": "a vacancy of N", "passivant": "O", "place": "1.5 Å into the GaN from interface 1, the Ga face, (0001), of GaN under HfO₂", "stack": "HfO₂ on GaN(0001)", "series": ["the passivants of one N vacancy (at N124, a vacancy of N) in a stack of HfO₂ on GaN(0001), by the passivant"], "model": "The clean cell has 263 atoms and is 11.5 × 11.5 Å in the plane. It repeats 13 Å of GaN and 10 Å of amorphous HfO₂, with no vacuum. The cell is a periodic stack of 13 Å of GaN(0001), at its own r²SCAN lattice in the plane, and 10 Å of amorphous HfO₂, of about 9.7 g/cm³. The channel's two faces have 14 Ga–O, 12 N–Hf, 3 N–H and 1 Ga–H bonds. The film has just enough oxygen to close every shell. The learned potentials NEP89 and PET-MAD melted the film and cooled it over about 110 ps, with restraints that kept the faces' chosen bonds, the layers and a small dipole, and kept it from crystallising. It was chosen from several such quenches for a clean gap and a weak field in the channel, in r²SCAN. r²SCAN made and undid 12 defects in it, to let it settle, and relaxed its atoms and its period. A real interface has many local structures, and this is only one model.", "method": "Plane-wave PAW DFT in our DFT code, with waves that fade out about a cutoff of 510 eV and end at 561, the one k-point (¼, ¼, ¼) and 0.01 eV of Gaussian smearing. The meta-GGA r²SCAN and the screened hybrid HSE06 each relaxed all the atoms, at a fixed lattice. The learned potential PET-MAD, which knows no charge, relaxed 86 starts of the bare defect and 52 with the passivant, and proposed their forms. Rough neutral single points, and then the relaxed states' orbitals, suggested which charges could be stable with the Fermi level between about -1.1 and 4.5 eV on HSE06's scale below. No charge past ±4 was tried, nor past ±2 in a cell that differs from the clean one only by an O atom or an added H. r²SCAN relaxed the likeliest forms, and any that were built by rule, with the charge +3, +2, +1, 0, −1, −2, −3 or −4 when bare and +1, 0 or −1 with the passivant. In each charge that the bare defect or the passivated one held, it also relaxed any new form among the lowest two that another learned potential found from those forms and 32 or more distortions. For the bare and the passivated defect that search had two rounds, whose starts and forms are counted together, repeats included. The second had more and other distortions, and handed up to twice as many forms to r²SCAN. HSE06 relaxed the lowest of them, and further starts. Each charge's lowest state was then solved again with a free spin and a search for lower electronic states. A charge counts only if it stays at the defect, and its periodic images are removed by this study's own solution of Komsa and Pasquarello's model for layered dielectrics. The single points are only of the charges that HSE06 holds. So small a cell can't show a shallow level. A layer's band edges are calculated apart, in the same functional on a k-mesh, and lined up by the potential at its inner atoms. They are the bulk material's, and lack a thin layer's confinement, though a monolayer's are those of the lone sheet. A crystal's have r²SCAN's shift from spin–orbit coupling, which nothing else has, and a glass's lie in the tails of its bands. No energy has vibrations or temperature.", "known_errors": "Against 10 measured activation energies of H₂'s reaction with dangling bonds and of the H's loss, with zero-point terms, HSE06 was 0.35 eV off on average (16% of their size). That missed our marks, but beat predicting no change between like cases. The others' mean misses were: HISS 0.36 eV (17%), r²SCAN 0.39 eV (18%). At the Si and Ge of a channel, its barriers counted from H₂ in the gas were on average 0.33 eV too low (21%), and its energies to free an H atom 0.48 eV too high (18%). Some of the measured barriers count from H₂ dissolved in the oxide, which could move that first error by 0.1 eV (6%) either way. Those are all in Si, SiGe, SiC or SiO₂, and no other material's, passivant's or step's energy was checked. r²SCAN's anharmonic X–H stretches were on average 2.6% from 12 measured ones, some of them on free surfaces. That failed our check, as it did no better between like cases than predicting no change. Against 10 measured levels of dangling bonds at Si and SiC under SiO₂, HSE06 was 0.58 eV off on average (28% of the gap). That failed our check, as it did no better between like cases than predicting no change. On Si its +1/0 levels were on average 0.31 eV too low (28%), and its 0/−1 levels 0.13 eV too high (12%). On SiC those of a C adatom over a second-layer C, which may not be the measured centre, were 2.01 eV too high (62%). On the hollow site, which was tried afterwards, its +1/0 level was 0.43 eV too low (13%), and its 0/−1 level 0.92 eV too high (28%). Against 46 measured levels of main-group defects in bulk crystals, placed in the middle of such stacks' channels, HSE06 gave a value for 43, and was 0.13 eV off on average (7% of the gap). That missed our marks, but beat predicting no change between like cases. Against 24 measured levels of transition metals placed likewise, HSE06 was 0.18 eV off on average (13% of the gap). That passed our check. Against 9 measured levels in insulators, which are less surely assigned, HSE06 gave a value for 7, and was 0.54 eV off on average (8% of the insulator's calculated gap), mostly too low. That missed our marks, but beat predicting no change between like cases. Against 36 measured valence offsets at insulators, HSE06 was 0.73 eV off on average (36% of their size), mostly too low. That missed our marks, but beat predicting no change between like cases. HSE06's isotropic hyperfine couplings were a median of 22% from 9 measured ones. That missed our marks, but beat predicting no change between like cases. This stack's HSE06 barrier for holes from GaN into amorphous HfO₂, at its (0001) face, is 0.45 eV (75%) over the median of 5 laboratories' measurements, which span 1.1 eV. This stack's HSE06 barrier for holes from GaN into amorphous HfO₂, at its (000-1) face, is 0.71 eV (51%) under one laboratory's measurement. A 4×4 k-mesh moved r²SCAN's formation energies of seven defects by up to 0.03 eV (about 1%) in a stack on Si that is 12 Å wide, and a Si vacancy's by 0.18 eV (about 5%) in one of 11 Å. The search for forms had one round unless the method says two, and it can miss a lower one, above all in a glass. After one round, a harder search put some charge over 0.1 eV lower in r²SCAN in 18 of 70 random defects, by 0.55 eV on average (19% of those formation energies) and up to 1.3. After two, a third round did so in 8 of 50 others, by 0.47 eV on average (23% of those formation energies) and up to 1.0. A state with fewer than two unpaired electrons had our DFT code's light search for lower electronic states, and its standard one lowered none of 180 such states. In 139 defects, VASP's r²SCAN levels on the same structures differed by 0.02 eV on average (0.8% of the first layer's HSE06 gap). In 73 cases drawn at random, a wider search from another seed found a passivated form over 0.1 eV lower in r²SCAN for 21, by up to 3.44 eV (74% of its binding energy). In 69 cases, VASP's r²SCAN binding energy on the same structures differed by 0.03 eV on average (0.5%).", "notes": ["At a level outside the gap of GaN, one of the two charges would in time give its carrier to those bands. It stays at the defect here, since this thin cell's gap is wider or its own atoms hold it.", "Bare: In HSE06's charge +3, +2 and +1 a neighbouring O has moved into the vacant site and left its own, which makes another defect. So a level between such a charge and another joins two different defects.", "Bare: In HSE06 these atoms have left their sites in the clean stack, by up to 1.9 Å: in charge +3, O157 and O162. The energies and levels of such a charge include that rearrangement.", "Bare: In HSE06's charge +2 and +1 the stack has rebonded well beyond the defect, and an atom over 5 Å away has moved by over 1 Å. Its energy and levels include that rearrangement.", "With the passivant: In charge −1 the atoms ended in different forms in HSE06 and r²SCAN, so part of their difference is one of structure.", "With the passivant: In charge −1 it lies 0.3 Å into the GaN from interface 1, the Ga face, (0001), of GaN under HfO₂.", "Bare: In HSE06's charge +3 the atoms that have moved or rebonded reach nearly or right across the cell, so that form may need its own periodic images. "], "conventions": "Edges, levels and orbitals count from each functional's own valence edge of GaN, where that layer comes nearest to the bare defect. A built-in field makes that edge vary with depth, which moves any energy that changes the charge. A binding energy is what it takes to remove the passivant, and a reaction energy is negative where passivation gives energy off. An energy at an edge or at mid-gap has the Fermi level there in GaN, and each defect in its lowest held charge. Atoms keep their numbers in the clean stack, added ones follow those, and z runs across the layers. Each near atom is at its periodic image nearest the defect, so a bond may cross the cell's edge. An IAO charge is an atom's charge in our DFT code's intrinsic atomic orbitals.", "band_edges_eV": {"HSE06": {"GaN": {"valence": 0.0, "conduction": 3.21}, "amorphous HfO₂": {"valence": -1.06, "conduction": 4.49}}, "HISS": {"GaN": {"valence": 0.0, "conduction": 4.06}, "amorphous HfO₂": {"valence": -1.25, "conduction": 5.11}}, "TASK": {"GaN": {"valence": 0.0, "conduction": 3.11}, "amorphous HfO₂": {"valence": -0.94, "conduction": 4.38}}, "r²SCAN": {"GaN": {"valence": 0.0, "conduction": 2.36}, "amorphous HfO₂": {"valence": -0.85, "conduction": 3.59}}, "G₀W₀ from HSE06, in the bulk crystal, on HSE06's scale, with no like correction to the defect's levels": {"known_error": "G₀W₀'s edges aren't shown to be better than the hybrids'. It has no vertex terms or vibrations, its gap of Si is 1.41 eV, or 26% over the 1.12 measured at room temperature, and a start from r²SCAN made seven crystals' gaps 6 to 15% narrower.", "GaN": {"valence": -0.8, "conduction": 3.11}}}, "binding_energy_eV": {"against a free O atom": {"with both in charge +1": {"HSE06": 5.92, "HISS": 6.12, "r²SCAN": 6.22}, "with both in charge 0": {"HSE06": 7.3, "HISS": 7.56, "r²SCAN": 7.61}, "with both in charge −1": {"HSE06": 7.1, "HISS": 7.43, "r²SCAN": 7.37}, "at the valence edge": {"HSE06": 2.57, "r²SCAN": 4.07}, "at mid-gap": {"HSE06": 5.78, "HISS": 6.12, "r²SCAN": 6.22}, "at the conduction edge": {"HSE06": 6.17, "HISS": 7.04, "r²SCAN": 6.22}}}, "reaction_energy_at_mid-gap_eV": {"exchanging atoms with O₂ molecules": {"HSE06": -3.06, "HISS": -3.59, "r²SCAN": -3.4}, "from H₂O, giving off H₂": {"r²SCAN": -0.91}}, "effect on the gap of GaN": {"bare, it has a deep level in the gap; with the passivant, it has a deep level in the gap": ["HSE06", "HISS", "TASK"], "bare, it has a deep level in the gap; with the passivant, it has the charge +1 across the gap, as a fixed charge or an ionised donor": ["r²SCAN"]}, "lowest_held_charges_as_the_Fermi_level_rises_through_that_gap": {"bare": {"HSE06": ["+3", "+1"], "HISS": ["+3", "+1"], "TASK": ["+3", "+1"], "r²SCAN": ["+3", "+1"]}, "passivated": {"HSE06": ["+1", "−1"], "HISS": ["+1", "−1"], "TASK": ["+1", "−1"], "r²SCAN": ["+1"]}}, "charge_transition_levels_eV": {"bare": {"+3/+2, which are never the lowest together in HSE06": {"HSE06": 1.89, "TASK": 1.19, "r²SCAN": 1.2}, "+3/+1": {"HSE06": 1.68, "HISS": 1.97, "TASK": 1.14, "r²SCAN": 1.07}, "+2/+1, which are never the lowest together in HSE06": {"HSE06": 1.46, "HISS": 1.84, "TASK": 1.09, "r²SCAN": 0.95}, "+1/0, which are never the lowest together in HSE06": {"HSE06": 4.71, "HISS": 5.33, "TASK": 4.51, "r²SCAN": 4.08}, "+1/−1": {"HSE06": 3.67, "HISS": 4.25, "TASK": 3.35, "r²SCAN": 3.07}, "0/−1, which are never the lowest together in HSE06": {"HSE06": 2.64, "HISS": 3.17, "TASK": 2.18, "r²SCAN": 2.07}, "−1/−2, which are never the lowest together in HSE06": {"HSE06": 3.83, "HISS": 4.35, "TASK": 3.59, "r²SCAN": 3.15}, "−1/−3": {"HSE06": 3.79, "HISS": 4.36, "TASK": 3.48, "r²SCAN": 3.15}, "−2/−3, which are never the lowest together in HSE06": {"HSE06": 3.75, "HISS": 4.38, "TASK": 3.38, "r²SCAN": 3.15}}, "passivated": {"+1/0, which are never the lowest together in HSE06": {"HSE06": 3.33, "HISS": 3.89, "TASK": 3.11, "r²SCAN": 2.69}, "+1/−1": {"HSE06": 3.09, "HISS": 3.59, "TASK": 2.81, "r²SCAN": 2.5}, "0/−1, which are never the lowest together in HSE06": {"HSE06": 2.84, "HISS": 3.3, "TASK": 2.51, "r²SCAN": 2.3}}}, "agreement_of_the_functionals": {"spread_of_the_binding_energy_at_mid-gap": "0.44 eV, or 8% of HSE06's binding energy", "all_give_the_reaction_with_the_elements_one_sign": true}, "bare_at_mid-gap_in_HSE06": [{"charge": "+3", "net_spin_moment_mu_B": 0, "atoms": [{"atom": "Ga142", "bonds_angstrom": {"N128": 1.925, "N129": 1.961, "O162": 2.017, "O157": 2.064, "O153": 2.285}, "iao_charge": 0.99, "iao_charge_in_the_clean_stack": 0.9}, {"atom": "Ga138", "bonds_angstrom": {"N123": 1.895, "O153": 1.941, "N133": 1.946, "O157": 1.972}, "bond_angles_degrees": [77.3, 100.8, 105.5, 112.4, 121.5, 137.0], "iao_charge": 0.96, "iao_charge_in_the_clean_stack": 0.89}, {"atom": "Ga139", "bonds_angstrom": {"N125": 1.882, "N134": 1.892, "O154": 1.894, "O153": 1.958}, "bond_angles_degrees": [102.2, 106.6, 107.1, 108.9, 114.5, 117.1], "iao_charge": 0.97, "iao_charge_in_the_clean_stack": 0.9}, {"atom": "Ga109", "bonds_angstrom": {"N97": 1.905, "N94": 1.91, "O153": 1.923, "N93": 1.925}, "bond_angles_degrees": [101.3, 103.4, 107.2, 111.5, 115.1, 116.6], "iao_charge": 0.91, "iao_charge_in_the_clean_stack": 0.85}, {"atom": "O152", "bonds_angstrom": {"Ga137": 1.899, "Hf223": 2.055, "Hf238": 2.123}, "bond_angles_degrees": [111.8, 113.3, 129.1], "iao_charge": -0.75, "iao_charge_in_the_clean_stack": -0.79}, {"atom": "Hf222", "bonds_angstrom": {"O211": 2.055, "O179": 2.083, "O218": 2.158, "O156": 2.169, "O193": 2.18, "O234": 2.225, "O235": 2.278, "O239": 2.59}, "iao_charge": 1.59, "iao_charge_in_the_clean_stack": 1.64}, {"atom": "O153", "bonds_angstrom": {"Ga109": 1.923, "Ga138": 1.941, "Ga139": 1.958, "Ga142": 2.285}, "bond_angles_degrees": [94.4, 107.0, 110.2, 114.1, 114.2, 115.1], "iao_charge": -0.72, "iao_charge_in_the_clean_stack": -0.76}, {"atom": "Hf204", "bonds_angstrom": {"O241": 1.94, "O200": 1.983, "O157": 2.006, "O154": 2.035, "O179": 2.036}, "iao_charge": 1.54, "iao_charge_in_the_clean_stack": 1.54}], "distances_across_the_defect_angstrom": {"Ga142–Ga138": 3.11, "Ga138–Ga109": 3.17, "Ga138–Ga139": 3.27, "Ga139–Ga109": 3.28, "Ga142–Ga139": 3.42, "Ga142–Ga109": 3.54}, "new_bonds_angstrom": {"Ga109–O153": 1.92, "Ga138–O157": 1.97, "Ga139–O153": 1.96, "Ga142–O153": 2.29, "Ga142–O162": 2.02, "O176–Hf221": 2.2, "Hf181–O205": 2.57, "Hf184–O186": 2.39, "O193–Hf222": 2.18, "Hf222–O234": 2.22, "Hf222–O239": 2.59, "Hf228–O247": 2.28, "O232–Hf245": 2.52}, "broken_bonds_angstrom": {"O152–Hf222": 3.46, "O153–Hf204": 3.68, "O153–Hf222": 5.91, "O157–Hf245": 3.92, "O162–Hf201": 4.32, "O176–Hf238": 3.01, "Hf178–O186": 3.32, "Hf184–O235": 3.17, "Hf226–O233": 3.28, "O240–Hf263": 2.98}, "largest_move_of_a_host_atom_angstrom": {"within 5 Å": 3.26, "beyond": 0.89}, "included_correction_for_periodic_images_eV": 0.21}], "passivated_in_HSE06": [{"charge": "+1", "net_spin_moment_mu_B": 0, "atoms": [{"atom": "O264", "bonds_angstrom": {"Ga142": 2.014, "Ga138": 2.03, "Ga139": 2.047, "Ga109": 2.079}, "bond_angles_degrees": [106.0, 106.9, 107.9, 109.0, 110.1, 116.5], "iao_charge": -0.71}], "new_bonds_angstrom": {"Ga109–O264": 2.08, "Ga138–O264": 2.03, "Ga139–O264": 2.05, "Ga142–O264": 2.01}, "largest_move_of_a_host_atom_angstrom": {"within 5 Å": 0.11, "beyond": 0.06}, "included_correction_for_periodic_images_eV": 0.08, "near_atoms_angstrom": {"O264": [-0.07, -0.1, 0.11], "Ga142": [1.76, 0.75], "Ga109": [-0.05, -0.1, -1.97], "Ga139": [-1.46, 1.29, 0.67], "Ga138": [-0.42, -2.02, 0.69], "N97": [1.71, 0.41, -2.5], "O157": [1.51, 0.63, 2.59], "N129": [2.14, 2.19, 0.08], "N94": [-1.39, 1.17, -2.48], "O154": [-1.22, 1.39, 2.5], "O153": [0.18, -1.91, 2.45], "N128": [2.99, -0.87, 0.09], "N125": [-0.93, 2.98, 0.02], "N93": [-0.49, -1.89, -2.48], "N134": [-3.16, 0.65, 0.13], "N133": [-2.24, -2.35, 0.18], "N123": [0.89, -3.18, 0.01]}}, {"charge": "0", "net_spin_moment_mu_B": 1, "atoms": [{"atom": "O264", "bonds_angstrom": {"Ga142": 1.963, "Ga109": 1.974, "Ga139": 2.015}, "bond_angles_degrees": [104.1, 105.5, 110.8, 111.3, 111.5, 113.0], "iao_charge": -0.72}, {"atom": "O152", "bonds_angstrom": {"Ga137": 1.88, "Hf223": 2.048, "Hf238": 2.32}, "bond_angles_degrees": [100.5, 114.4, 123.5], "iao_charge": -0.78, "iao_charge_in_the_clean_stack": -0.79}, {"atom": "Hf222", "bonds_angstrom": {"O156": 2.026, "O153": 2.081, "O211": 2.101, "O179": 2.115, "O218": 2.214, "O235": 2.375, "O193": 2.64}, "iao_charge": 1.62, "iao_charge_in_the_clean_stack": 1.64}], "new_bonds_angstrom": {"Ga109–O264": 1.97, "Ga139–O264": 2.01, "Ga142–O264": 1.96, "O193–Hf222": 2.64}, "broken_bonds_angstrom": {"O152–Hf222": 2.86}, "largest_move_of_a_host_atom_angstrom": {"within 5 Å": 0.31, "beyond": 0.33}, "hirshfeld_spins": {"Ga138": 0.23, "Hf204": 0.21, "O153": 0.09, "N133": 0.08}, "hyperfine_couplings_MHz": [{"atom": "Ga138", "isotope": "Ga-69", "isotropic": 1455.7, "principal_values": [1409.4, 1410.9, 1546.8]}, {"atom": "O264", "isotope": "O-17", "isotropic": -162.2, "principal_values": [-181.1, -152.9, -152.5]}, {"atom": "Hf204", "isotope": "Hf-177", "isotropic": 118.1, "principal_values": [106.1, 109.6, 138.8]}, {"atom": "O153", "isotope": "O-17", "isotropic": -90.0, "principal_values": [-118.2, -76.3, -75.5]}], "localised_orbitals": [{"eV": 2.22, "spin": "up", "filling": 1.0, "share_on_the_near_atoms": 0.66, "largest_shares": {"Ga138": 0.24, "Hf204": 0.15, "O153": 0.1, "O264": 0.09}}], "included_correction_for_periodic_images_eV": 0.0}, {"charge": "−1", "net_spin_moment_mu_B": 0, "atoms": [{"atom": "O264", "bonds_angstrom": {"Ga138": 1.84, "Ga139": 1.864, "Hf204": 2.073}, "bond_angles_degrees": [105.0, 106.1, 148.6], "iao_charge": -0.76}], "new_bonds_angstrom": {"Ga109–Ga142": 2.68, "Ga138–O264": 1.84, "Ga139–O264": 1.86, "Hf204–O264": 2.07}, "largest_move_of_a_host_atom_angstrom": {"within 5 Å": 0.29, "beyond": 0.09}, "localised_orbitals": [{"eV": 1.23, "spin": "both", "filling": 1.0, "share_on_the_near_atoms": 0.58, "largest_shares": {"Ga109": 0.23, "Ga142": 0.19, "O264": 0.1, "N97": 0.08}}], "included_correction_for_periodic_images_eV": 0.06}], "higher_forms_with_the_passivant": {"charge 0": {"r²SCAN": [{"eV_higher": 0.27, "net_spin_moment_mu_B": 1, "new_bonds_angstrom": {"Ga138–O264": 1.93, "Ga139–O264": 1.94, "Ga142–O264": 2.0, "Hf204–O264": 2.37}}]}, "charge −1": {"HSE06": [{"eV_higher": 0.04, "net_spin_moment_mu_B": 0, "new_bonds_angstrom": {"Ga109–O264": 1.91, "Ga139–O264": 1.96, "Ga142–O264": 1.93, "O164–Hf228": 2.43, "O193–Hf222": 2.25, "Hf222–O239": 2.76, "Hf228–O247": 2.59}, "broken_bonds_angstrom": {"Ga138–O153": 2.46, "O152–Hf222": 3.4, "Hf222–O235": 2.98}}]}}, "run_times": ["r²SCAN relaxation in our DFT code (263 atoms): 176 s on 16 vCPUs (AMD EPYC).", "search of the defect's forms with the learned potential PET-MAD, 4 runs (262 to 263 atoms): 157 to 320 s each on 16 vCPUs (AMD EPYC, Intel Xeon).", "r²SCAN single point with a search for lower states in our DFT code (263 atoms): 182 s on 32 vCPUs (AMD EPYC).", "r²SCAN rough single points on the proposed forms in our DFT code, 6 runs (262 to 263 atoms): 215 to 266 s each on 16 vCPUs (AMD EPYC 9755).", "r²SCAN relaxation in our DFT code, 56 runs (262 to 263 atoms): 14 to 63 s each on one H100.", "relaxations with a learned potential, and not DFT, 20 runs (262 to 263 atoms): 9 to 29 s each on one shared H100.", "r²SCAN single point with a search for lower states in our DFT code, 10 runs (262 to 263 atoms): 17 to 30 s each on one H100.", "HSE06 relaxation in our DFT code (263 atoms): 33 s on one H200.", "HSE06 single point with a search for lower states in our DFT code (263 atoms): 1,140 s on 32 vCPUs (AMD EPYC).", "HSE06 relaxation in our DFT code, 14 runs (262 to 263 atoms): 21 to 49 s each on one H100.", "HSE06 single point with a search for lower states in our DFT code, 10 runs (262 to 263 atoms): 59 to 96 s each on one H100.", "HISS single point with a search for lower states in our DFT code, 10 runs (262 to 263 atoms): 69 to 111 s each on one H100.", "HISS single point with a search for lower states in our DFT code (263 atoms): 1,463 s on 32 vCPUs (AMD EPYC).", "TASK single point with a search for lower states in our DFT code, 10 runs (262 to 263 atoms): 18 to 30 s each on one H100.", "TASK single point with a search for lower states in our DFT code (263 atoms): 170 s on 32 vCPUs (AMD EPYC)."]}